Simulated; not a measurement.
{"formula": "Y2Fe2B2C", "space_group": "C2/m", "property": "electric field gradients and quadrupole couplings", "method": {"name": "r²SCAN", "program": "dft", "known_error": "In our tests on 74 crystals, none a known magnet or with a U, 83 quadrupole couplings lay typically 10% from the measured ones, but small ones can be far off, and in four salts with nearly degenerate d orbitals Fe's Mössbauer splittings were mostly 1.6 to 3 times too large."}, "notes": ["The gradients are for atoms at rest. Vzz is the tensor's principal value of largest size. A coupling is the size of eQVzz/h, for the isotope's tabulated quadrupole moment Q (Stone, IAEA, INDC(NDS)-0833, 2021).", "The gradients are those of the magnetic state, whose order, uneven filling of the orbitals or slight distortion can give a site a gradient or an asymmetry that the structure's symmetry forbids. Where it makes a site's atoms differ, the largest is given. An NQR line leaves out the hyperfine field of that order, which would split it.", "The remaining notes are on the crystal's structure and ground state.", "r²SCAN puts the magnetic metals Cr, Fe and Co too low in energy beside many of their compounds, so one that has been made can seem unstable, most of all where that element is among its competing phases."], "caution": "Some of these results are doubtful; see the notes after them.", "structure": {"cell": {"a": 10.178, "b": 3.564, "c": 6.401, "beta": 126.37}, "sites": [["Y", "4i", 0.4385, 0, 0.6866], ["Fe", "4i", 0.2029, 0, 0.0931], ["B", "4i", 0.1962, 0, 0.7683], ["C", "2a", 0, 0, 0]], "relaxed_in": "r²SCAN", "starting_structure": "a calculated one, made by putting other elements into a structure from the Materials Project or the Crystallography Open Database and relaxing it with the learned potential PET-OMat"}, "values": {"sites": {"Y": {"Vzz_1e21_V_per_m2": -3.12, "asymmetry": 0.42}, "Fe": {"Vzz_1e21_V_per_m2": 1.95, "asymmetry": 0.74}, "B": {"Vzz_1e21_V_per_m2": 1.11, "asymmetry": 0.96, "Vzz_axis": "at 65° to its shortest bond (to Fe)", "isotope": "11B", "quadrupole_coupling_size_MHz": 1.09, "highest_NQR_line_MHz": 0.624}, "C": {"Vzz_1e21_V_per_m2": -2.17, "asymmetry": 0.45}}}, "ground_state": {"method": "r²SCAN", "program": "dft", "energy_above_hull_meV_per_atom": 45, "magnetic_order": "antiferromagnetic"}, "notes_on_the_results": {"notes": ["By Löwdin's projections, B's p orbital along the axis of Vzz holds 0.80 electrons, and the two across it 0.93 each on average. These counts move charge from anions to cations, so they compare only between sites with like neighbours, and to about 0.03 electron. In our tests an imbalance of under 0.2 electron followed the gradient poorly.", "At Y, Fe and C, a coarser mesh of k-points may change the gradient by up to a quarter, or by 0.04 × 10²¹ V/m² where it is small.", "Where the asymmetry is near 1, Vzz's sign and axis say little.", "The remaining notes are on the crystal's structure and ground state.", "DFT often gives a metal weak moments that the real one lacks, so this one's may not be real."]}, "run_times": {"this_property": ["r²SCAN single point with electric field gradients, 2 runs (14 atoms, spin-polarised): 46 s (540 k-points) and 1.9 min (1,080 k-points) on 16 vCPUs (AMD EPYC).", "r²SCAN single point (14 atoms, 576 k-points, spin-polarised): 51 s on 16 vCPUs (AMD EPYC).", "Together these used 57 vCPU-minutes."]}}